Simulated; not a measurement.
{"series": "The residual resistivity of TiN (rock salt) with Mo on sites of Ti", "what_changes": "their number", "about": "These values are gathered from the members' own records, and the series may have further members that aren't given here. A pair of members is compared in the methods that have both. The methods disagree on it if two put it in opposite orders, each by more than any stated margin, and it's otherwise too close to tell if one is within that margin. Signs are counted likewise. A percentage is null where the mean size is within the margin. Agreement between methods doesn't show that they're right.", "quantities": [{"quantity": "the residual resistivity, in µΩ·cm", "methods_and_checks": ["The Kubo–Greenwood formula on plane-wave DFT in VASP, with our own extrapolation from an added scattering rate η to none, in three random supercells of about 200 sites, with their atoms at rest after relaxations by a learned potential and then PBEsol. The cells' scatter leaves a value unsure by several per cent or more, in all the methods alike, so close members' order is unsure. We didn't calculate whether a crystal would hold so much disorder. We compared about 680 of our results with about 3 defects for each 100 sites, in PBEsol, with the dilute limit by another method and program, which they needn't match exactly. In hosts with ample carriers, about 530 defects with no spin gave a median of 0.99 times that limit, with four fifths between 0.78 and 1.22 times, and all between 0.3 and 2.5. Another 70 weak scatterers, whose limit is under 5 µΩ·cm, gave 0.8 to 2.3 times, and 34 that were run with spin 0.2 to 1.9. In semimetals and other hosts with few carriers, 46 gave 0.1 to 3.3 times. That leaves out the cases that we call unresolved and ten whose guests lay in another place, and no larger amount was compared. The functionals share these errors, so their spread is no bound on them. This method narrowly passed its lab check on crystals. r²SCAN (or PBEsol, for three with moments) was off by a factor of 1.32 on average, where our limit for passing is 1.35, against the measured residual resistivities of 21 crystals with 2 to 26% of vacancies or solutes. It gave 0.6 to 1.3 times the measured value, but 3.5 times for one nitride whose perfect crystal is unstable. It put in the right order all ten pairs that differ only in amount, and whose measured values differ by over 20%. None had interstitials or exchanged atoms, and none was of NiAl, TiN, Ru, Mo, Rh or Ir."], "members": [{"member": "2.9 for each 100 of all its sites, which is 6% of its Ti sites", "r²SCAN": 20.2, "PBEsol": 18.2, "LDA": 18.0}, {"member": "12.0 for each 100 of all its sites, which is 24% of its Ti sites", "r²SCAN": 120.0, "PBEsol": 104.0, "LDA": 102.0}], "agreement": {"margin": 2.0, "all methods": {"on_each_member's_sign": {"agree": 2, "disagree": 0}, "on_each_pair's_order": {"agree": 1, "disagree": 0}}, "PBEsol against r²SCAN": {"on_each_member's_sign": {"agree": 2, "disagree": 0}, "on_each_pair's_order": {"agree": 1, "disagree": 0}, "mean_difference": -9.0, "mean_absolute_difference_as_percent_of_the_mean_size": 12.8, "mean_absolute_difference_in_changes_between_members_as_percent_of_their_mean_size": 14.0}, "LDA against r²SCAN": {"on_each_member's_sign": {"agree": 2, "disagree": 0}, "on_each_pair's_order": {"agree": 1, "disagree": 0}, "mean_difference": -10.1, "mean_absolute_difference_as_percent_of_the_mean_size": 14.4, "mean_absolute_difference_in_changes_between_members_as_percent_of_their_mean_size": 15.8}}}]}